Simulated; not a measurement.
{"formula": "Sr2MgCu2", "space_group": "Immm", "property": "plasma frequency and Fermi velocity", "method": {"name": "r²SCAN", "program": "The DFT code and BoltzTraP2 26.3.1", "known_error": "In our tests on 28 metals, its plasma frequencies missed the measured ones by 13% in the median and were mostly too high, most of all in the magnets Fe and FeSn, at 1.7 and 2.6 times the measured."}, "notes": ["BoltzTraP2 interpolated the bands from 1794 irreducible k-points. The sums over the Fermi surface are at 300 K, without spin–orbit coupling. The plasma frequency is Drude's, unscreened. All electrons are taken to have one mean free path λ, which isn't calculated. Correlations that make electrons heavier are left out.", "These are the figures of the magnetic order that is given, and can change much with that order."], "caution": "The crystal's structure or ground state is in some doubt; see the notes after the results.", "structure": {"cell": {"a": 4.429, "b": 6.276, "c": 9.54}, "sites": [["Sr", "4i", 0, 0, 0.2965], ["Mg", "2b", 0, 0.5, 0.5], ["Cu", "4g", 0, 0.2981, 0]], "relaxed_in": "r²SCAN", "starting_structure": "a calculated one from the Alexandria database"}, "values": {"plasma_frequency_eV": 4.28, "rms_fermi_velocity_1e5_m_per_s": 5.83, "resistivity_times_mean_free_path_1e-16_ohm_m2": 17.0, "lowest_plasma_frequency_eV": 3.32, "highest_plasma_frequency_eV": 4.74, "resistivity_times_mean_free_path_along_best_axis_1e-16_ohm_m2": 14.4, "resistivity_times_mean_free_path_along_worst_axis_1e-16_ohm_m2": 26.6, "spin_polarisation_of_current_percent": -5}, "ground_state": {"method": "r²SCAN", "program": "dft", "energy_above_hull_meV_per_atom": 69, "magnetic_order": "ferromagnetic", "kind_of_order_is_decided_in_this_method": false}, "notes_on_the_results": {"notes": ["The plasma frequency is 4.74 eV along b, 4.64 along a and 3.32 along c, with a root mean square of 4.28.", "The resistivity times λ is 14.4 × 10⁻¹⁶ Ω m² along a, 14.4 along b and 26.6 along c, with a harmonic mean of 17.0.", "The mean plasma frequency is 2.95 eV for the majority spin and 3.10 eV for the minority spin, which add in squares. In these sums the two spins have 0.30 and 0.25 states per eV and atom, with root-mean-square velocities of 5.42 and 6.30 × 10⁵ m/s. With one relaxation time, the current's spin polarisation is 5%, in favour of the minority spin.", "The remaining notes are on the crystal's structure and ground state.", "The magnetic order is undecided, since no order with opposed spins was tried. DFT often gives a metal weak moments that the real one lacks, so this one's may not be real."]}, "run_times": {"this_property": ["r²SCAN single point with band energies, 8 runs (5 atoms, 768 k-points, spin-polarised): from 14 s (bands at 320 k-points) to 27 s (bands at 897 k-points) on 16 vCPUs (AMD EPYC), summing to 2.8 min.", "BoltzTraP2, band interpolation and Boltzmann transport, 4 runs (5 atoms, 8 bands): from 10 s (102 irreducible k-points) to 24 s (1,794 irreducible k-points) on 4 vCPUs (AMD EPYC), summing to 56 s.", "Together these used 49 vCPU-minutes."]}}